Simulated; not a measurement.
{"material": "Ni₂Ge on InGaP₂(110)", "family": "semiconductors under one contact", "design": {"semiconductor": "InGaP2", "face": "(110)", "contact": "Ni2Ge"}, "name": "Ni₂Ge on InGaP₂(110)", "semiconductor": "InGaP2", "semiconductor_face": "(110)", "contact": "Ni2Ge", "contact_structure": "Co₂Si type", "contact_space_group": "Pnma", "spin": "none, so any magnetic order is left out", "terminating_element": null, "segregated_element": null, "method": "Periodic cells of alternating semiconductor and contact, each with two interfaces and its own orientation of the contact, which takes the strain. The learned potential PET-MAD chose each cell's endings and arrangement. Our DFT code then relaxed all but the semiconductor's middle in r²SCAN (PAW, 480 eV). A barrier joins r²SCAN's Fermi level to the bulk's HSE06 band edges through the electrostatic potential in that middle, with spin–orbit coupling in the valence edge. It and the interface energy are means of the cell's two interfaces. The interface energy is against the bulk semiconductor and the strained contact, whose strain energy is the learned potential's, at the chemical potentials given, which are in the middle of any range that is left free, and against the pure element for any added atoms. That with no reservoir has each cell at the potentials that favour it least, of those that the two crystals allow with the difference between the two mixed elements held as given. A relaxation has settled once its forces are under 0.12 eV/Å and the next step promises under 0.03 eV, or once they are under 0.35 eV/Å and two steps have gained under 0.03 eV.", "check_against_measurements": {"summary": "The calculated electron barriers were compared with 84 published values, for cleanly laid metals and a few silicides on 16 semiconductors, and their difference between two semiconductors under one contact was 0.42 eV off (root mean square), or 0.38 eV without two partly finished cases. Diamond, SiC, GaN and ZnO were then set aside, as their barriers had been 0.6 to 1.2 eV off in separate checks of changing the contact, and on the other eleven it was 0.30 eV off, against 0.58 eV for predicting none, with barriers that were 0.16 eV too low on average, and nearly 0.4 eV on ZnS, ZnTe and CdTe. The difference between two contacts on one III–V crystal was worse than predicting none, and so was that between two nitrides or other such compounds on Si or Ge. On Ge, counting a later comparison, six of the seven contacts that were calculated under 0.35 eV measure 0.49 to 0.60. The ordered alloys, InAs, GaSb, AlSb, AlP, BP, BAs, BeTe, CdSe, the polar faces of CdS, compound contacts on any of these but Si and Ge, hole barriers, interface energies and the effect of changing the face are unchecked.", "properties": {"electron barrier": {"bar": "missed, with an error in a change of 0.42 eV, against a bar of 0.40 and 1.50 for predicting no change, once two partly finished cases are counted", "least_change_taken_as_resolved": "0.45 eV"}}, "failed": {"a barrier's change between two contacts on one III–V crystal": "an error in a change of 0.22 eV, against a bar of 0.40 and 0.17 for predicting no change", "a barrier's change between two nitrides or other such compounds on Si or Ge": "an error in a change of 0.36 eV, against a bar of 0.40 and 0.26 for predicting no change"}}, "notes": ["with one cell, the barrier is that of the arrangement found, and another search could give a different one", "every interface is clean and at 0 K; the search lets the outer 3 to 4 Å of each crystal mix, which for a reactive metal can take up most or all of the contact, as that may be only 11 Å thick", "the search is short and can miss the lowest arrangement, and the barriers have no image lowering or band bending", "the k-mesh is shifted to leave out the zone's centre, so states at a band's very edge aren't sampled; a negative barrier means that the Fermi level lies in the band, and its size is rough", "VASP supplied the band edges' small steps from the k-mesh to the true extrema, and the spin–orbit shift", "the two mixed elements' chemical potentials differ as the energies of formation of InP and GaP do, or as nearly as the contact allows", "InGaP₂ is an ordered crystal, which stands for the alloy with equal parts"], "electron_barrier_eV": 0.81, "hole_barrier_eV": 0.93, "hse06_band_gap_eV": 1.73, "interface_energy_J_per_m2": 0.84, "interface_energy_with_no_reservoir_J_per_m2": 1.02, "values_are": "means over the cells", "cells_without_a_result": 0, "barrier_standard_error_eV": 0.19, "barrier_standard_error_is": "from the difference between a cell's two interfaces", "chemical_potentials_against_the_elements_eV": {"In": -0.35, "Ga": -0.64, "P": -0.35, "Ni": -0.19, "Ge": -0.39}, "cells": [{"contact_face": "(010)", "contact_strains_percent": [-2.7, -3.8], "area_angstrom2": 68.6, "formula": "Ga18Ge28In21Ni64P39", "electron_barrier_eV": 0.81, "hole_barrier_eV": 0.93, "interface_energy_J_per_m2": 0.84, "rough_electron_barriers_at_the_semiconductors_upper_and_lower_faces_from_the_field_in_its_middle_eV": [0.99, 0.62], "k_mesh": [4, 4, 1], "largest_force_eV_per_angstrom": 0.075, "relaxation_settled": true, "thickest_mixed_layer_angstrom": 0.6, "contact_atoms": 92, "contact_atoms_over_3.6_angstrom_from_the_semiconductors": 62, "structure_from_the_learned_potential": {"lattice_angstrom": [[4.002, 5.714, 0.0], [-8.004, 5.714, 0.0], [0.242, 1.33, 41.331]], "species": ["Ni", "Ni", "Ni", "Ni", "Ni", "Ni", "Ni", "Ge", "Ni", "Ge", "Ge", "Ge", "Ni", "Ge", "Ge", "Ni", "Ge", "Ni", "Ni", "Ni", "Ni", "Ni", "Ni", "In", "P", "P", "Ni", "In", "P", "In", "P", "P", "Ga", "P", "Ga", "Ga", "In", "In", "In", "P", "P", "P", "Ga", "P", "Ga", "P", "Ga", "P", "P", "In", "P", "In", "P", "In", "Ga", "P", "Ga", "P", "Ga", "P", "P", "In", "P", "In", "P", "In", "Ga", "P", "Ga", "P", "Ga", "P", "P", "In", "P", "In", "P", "In", "Ga", "P", "Ga", "P", "Ga", "P", "P", "P", "P", "In", "In", "In", "Ga", "Ga", "Ga", "P", "P", "P", "P", "P", "P", "In", "In", "In", "Ni", "Ni", "Ni", "Ni", "Ni", "Ni", "Ge", "Ni", "Ni", "Ge", "Ge", "Ge", "Ge", "Ni", "Ni", "Ni", "Ni", "Ni", "Ni", "Ni", "Ni", "Ni", "Ni", "Ni", "Ni", "Ni", "Ni", "Ni", "Ge", "Ge", "Ge", "Ge", "Ge", "Ge", "Ni", "Ni", "Ni", "Ni", "Ni", "Ni", "Ni", "Ni", "Ge", "Ge", "Ni", "Ni", "Ni", "Ni", "Ni", "Ni", "Ni", "Ni", "Ge", "Ge", "Ge", "Ge", "Ge", "Ge", "Ni", "Ni", "Ni", "Ni", "Ni", "Ni", "Ni", "Ni", "Ge", "Ge"], "cartesian_positions_angstrom": [[2.702, 5.721, -16.323], [-2.178, 6.039, -16.168], [-2.236, 3.286, -16.215], [-6.394, 6.165, -16.126], [0.036, 4.818, -16.042], [-4.104, 7.504, -15.95], [-1.645, 8.6, -15.884], [-4.334, 4.834, -15.93], [1.863, 3.111, -15.848], [-0.225, 2.038, -15.814], [-3.604, 9.873, -15.774], [0.234, 7.203, -15.791], [2.062, 7.303, -14.322], [-1.756, 4.606, -14.357], [1.872, 4.89, -14.348], [-7.913, 5.9, -14.03], [-5.761, 7.066, -14.05], [-3.803, 3.282, -14.057], [-3.586, 5.997, -13.901], [0.095, 3.256, -13.707], [-4.145, 8.797, -13.705], [-0.058, 6.006, -13.605], [-5.868, 4.62, -13.418], [-1.894, 7.699, -12.813], [-4.027, 4.674, -12.208], [-3.702, 10.384, -12.177], [2.24, 5.66, -12.186], [-2.08, 2.726, -12.05], [0.134, 4.658, -11.88], [-5.906, 8.64, -11.796], [-2.014, 7.132, -10.173], [1.996, 6.947, -10.011], [-3.937, 5.722, -10.029], [-5.953, 7.011, -9.935], [-3.933, 11.4, -9.99], [-0.12, 5.777, -9.822], [-1.993, 8.551, -8.059], [-2.003, 2.849, -8.006], [-5.987, 8.592, -7.965], [-3.992, 4.406, -8.038], [-3.982, 10.118, -8.002], [-0.008, 4.388, -7.946], [-4.002, 5.714, -6.003], [-2.001, 7.021, -6.003], [4.002, 5.714, -6.003], [-6.003, 7.021, -6.003], [0.0, 5.714, -6.003], [2.001, 7.021, -6.003], [-4.002, 4.406, -4.002], [-2.001, 8.57, -4.002], [-4.002, 10.119, -4.002], [2.001, 2.857, -4.002], [0.0, 4.406, -4.002], [-2.001, 2.857, -4.002], [-4.002, 5.714, -2.001], [-2.001, 7.021, -2.001], [4.002, 5.714, -2.001], [-6.003, 7.021, -2.001], [0.0, 5.714, -2.001], [2.001, 7.021, -2.001], [-4.002, 4.406, 0.0], [-2.001, 8.57, 0.0], [-4.002, 10.119, 0.0], [2.001, 2.857, 0.0], [0.0, 4.406, 0.0], [-2.001, 2.857, 0.0], [-4.002, 5.714, 2.001], [-2.001, 7.021, 2.001], [4.002, 5.714, 2.001], [-6.003, 7.021, 2.001], [0.0, 5.714, 2.001], [2.001, 7.021, 2.001], [-4.002, 4.406, 4.002], [-2.001, 8.57, 4.002], [-4.002, 10.119, 4.002], [2.001, 2.857, 4.002], [0.0, 4.406, 4.002], [-2.001, 2.857, 4.002], [-4.002, 5.714, 6.003], [-2.001, 7.021, 6.003], [4.002, 5.714, 6.003], [-6.003, 7.021, 6.003], [0.0, 5.714, 6.003], [2.001, 7.021, 6.003], [-0.006, 4.374, 7.972], [-4.012, 10.097, 7.976], [-3.998, 4.414, 7.995], [-6.007, 8.565, 8.006], [-1.991, 8.581, 8.013], [-2.021, 2.845, 8.037], [0.014, 5.69, 9.921], [-4.049, 11.399, 9.946], [-3.999, 5.699, 9.996], [-6.029, 6.977, 9.962], [-1.983, 7.0, 9.981], [1.981, 7.036, 10.061], [-3.976, 4.518, 12.077], [-0.032, 4.785, 12.17], [-4.019, 10.518, 12.178], [-1.539, 8.051, 12.231], [-6.273, 7.93, 12.266], [-2.083, 2.173, 12.522], [-6.04, 4.776, 13.204], [-2.082, 4.701, 13.254], [2.028, 4.737, 13.28], [-3.995, 8.745, 13.447], [-0.032, 0.715, 13.581], [0.05, 6.285, 13.675], [-4.378, 6.342, 13.716], [-0.028, 3.316, 13.802], [-2.292, 7.04, 14.382], [1.943, 6.451, 15.115], [1.9, 3.234, 15.257], [-2.278, 9.177, 15.312], [-1.19, 5.375, 15.462], [-4.36, 10.506, 15.483], [-3.654, 4.787, 15.474], [-5.95, 5.823, 15.55], [-0.254, 7.839, 15.519], [-1.844, 3.098, 15.56], [0.194, 1.708, 15.706], [-4.189, 7.712, 15.73], [-3.895, 9.195, 17.624], [0.057, 6.219, 17.457], [-1.39, 9.775, 17.437], [2.472, 6.987, 17.409], [-5.969, 7.705, 17.446], [-1.994, 4.799, 17.552], [-2.155, 7.373, 17.337], [1.894, 4.556, 17.425], [-4.204, 6.096, 17.409], [-0.164, 3.304, 17.387], [-7.423, 5.806, 17.456], [-3.349, 2.93, 17.435], [-2.457, 9.181, 19.462], [1.516, 6.29, 19.383], [-5.926, 5.824, 19.389], [-1.927, 2.956, 19.416], [0.32, 1.88, 19.367], [-3.717, 4.718, 19.411], [-4.415, 10.901, 19.496], [-0.426, 8.036, 19.396], [-3.903, 7.33, 19.412], [0.087, 4.466, 19.384], [-5.654, 8.932, 19.408], [-1.667, 6.1, 19.395], [-3.86, 9.177, 21.473], [0.113, 6.284, 21.341], [-1.401, 9.843, 21.427], [2.638, 6.962, 21.292], [-5.838, 7.65, 21.337], [-1.939, 4.797, 21.299], [-2.099, 7.413, 21.384], [1.888, 4.532, 21.409], [-4.129, 6.064, 21.368], [-0.155, 3.255, 21.345], [-7.297, 5.822, 21.426], [-3.359, 2.944, 21.369], [-2.374, 9.12, 23.436], [1.597, 6.281, 23.277], [-5.89, 5.784, 23.392], [-1.852, 2.958, 23.22], [0.393, 1.838, 23.133], [-3.686, 4.678, 23.302], [-4.346, 10.831, 23.435], [-0.276, 7.936, 23.386], [-3.836, 7.262, 23.334], [0.212, 4.384, 23.412], [-5.583, 8.855, 23.368], [-1.571, 5.964, 23.275]]}, "structure_relaxed_in_r2scan": {"lattice_angstrom": [[4.002, 5.714, 0.0], [-8.004, 5.714, 0.0], [0.233, 1.32, 41.336]], "species": ["Ni", "Ni", "Ni", "Ni", "Ni", "Ni", "Ni", "Ge", "Ni", "Ge", "Ge", "Ge", "Ni", "Ge", "Ge", "Ni", "Ge", "Ni", "Ni", "Ni", "Ni", "Ni", "Ni", "In", "P", "P", "Ni", "In", "P", "In", "P", "P", "Ga", "P", "Ga", "Ga", "In", "In", "In", "P", "P", "P", "Ga", "P", "Ga", "P", "Ga", "P", "P", "In", "P", "In", "P", "In", "Ga", "P", "Ga", "P", "Ga", "P", "P", "In", "P", "In", "P", "In", "Ga", "P", "Ga", "P", "Ga", "P", "P", "In", "P", "In", "P", "In", "Ga", "P", "Ga", "P", "Ga", "P", "P", "P", "P", "In", "In", "In", "Ga", "Ga", "Ga", "P", "P", "P", "P", "P", "P", "In", "In", "In", "Ni", "Ni", "Ni", "Ni", "Ni", "Ni", "Ge", "Ni", "Ni", "Ge", "Ge", "Ge", "Ge", "Ni", "Ni", "Ni", "Ni", "Ni", "Ni", "Ni", "Ni", "Ni", "Ni", "Ni", "Ni", "Ni", "Ni", "Ni", "Ge", "Ge", "Ge", "Ge", "Ge", "Ge", "Ni", "Ni", "Ni", "Ni", "Ni", "Ni", "Ni", "Ni", "Ge", "Ge", "Ni", "Ni", "Ni", "Ni", "Ni", "Ni", "Ni", "Ni", "Ge", "Ge", "Ge", "Ge", "Ge", "Ge", "Ni", "Ni", "Ni", "Ni", "Ni", "Ni", "Ni", "Ni", "Ge", "Ge"], "cartesian_positions_angstrom": [[2.749, 5.709, -16.342], [-2.194, 6.034, -16.153], [-2.251, 3.314, -16.186], [-6.424, 6.19, -16.145], [0.021, 4.82, -16.023], [-4.116, 7.522, -15.955], [-1.651, 8.573, -15.873], [-4.375, 4.823, -15.923], [1.85, 3.135, -15.903], [-0.24, 2.068, -15.838], [-3.584, 9.873, -15.76], [0.248, 7.208, -15.814], [2.071, 7.268, -14.353], [-1.75, 4.648, -14.324], [1.876, 4.867, -14.373], [-7.902, 5.92, -14.021], [-5.777, 7.11, -14.095], [-3.789, 3.269, -14.009], [-3.622, 5.986, -13.908], [0.056, 3.212, -13.656], [-4.12, 8.803, -13.681], [-0.023, 6.028, -13.611], [-5.884, 4.628, -13.472], [-1.897, 7.69, -12.848], [-4.075, 4.668, -12.227], [-3.684, 10.398, -12.183], [2.243, 5.599, -12.214], [-2.108, 2.638, -12.077], [0.153, 4.66, -11.903], [-5.904, 8.619, -11.806], [-2.018, 7.124, -10.182], [1.996, 6.941, -9.982], [-3.932, 5.709, -10.034], [-5.959, 6.999, -9.933], [-3.934, 11.389, -9.993], [-0.122, 5.772, -9.83], [-1.988, 8.538, -8.069], [-2.003, 2.851, -8.003], [-5.984, 8.59, -7.971], [-3.994, 4.403, -8.029], [-3.976, 10.111, -7.995], [-0.007, 4.386, -7.945], [-4.002, 5.714, -6.003], [-2.001, 7.021, -6.003], [4.002, 5.714, -6.003], [-6.003, 7.021, -6.003], [0.0, 5.714, -6.003], [2.001, 7.021, -6.003], [-4.002, 4.406, -4.002], [-2.001, 8.57, -4.002], [-4.002, 10.119, -4.002], [2.001, 2.857, -4.002], [0.0, 4.406, -4.002], [-2.001, 2.857, -4.002], [-4.002, 5.714, -2.001], [-2.001, 7.021, -2.001], [4.002, 5.714, -2.001], [-6.003, 7.021, -2.001], [0.0, 5.714, -2.001], [2.001, 7.021, -2.001], [-4.002, 4.406, 0.0], [-2.001, 8.57, 0.0], [-4.002, 10.119, 0.0], [2.001, 2.857, 0.0], [0.0, 4.406, 0.0], [-2.001, 2.857, 0.0], [-4.002, 5.714, 2.001], [-2.001, 7.021, 2.001], [4.002, 5.714, 2.001], [-6.003, 7.021, 2.001], [0.0, 5.714, 2.001], [2.001, 7.021, 2.001], [-4.002, 4.406, 4.002], [-2.001, 8.57, 4.002], [-4.002, 10.119, 4.002], [2.001, 2.857, 4.002], [0.0, 4.406, 4.002], [-2.001, 2.857, 4.002], [-4.002, 5.714, 6.003], [-2.001, 7.021, 6.003], [4.002, 5.714, 6.003], [-6.003, 7.021, 6.003], [0.0, 5.714, 6.003], [2.001, 7.021, 6.003], [-0.011, 4.375, 7.968], [-4.012, 10.095, 7.966], [-3.995, 4.418, 7.989], [-6.012, 8.569, 7.998], [-1.989, 8.582, 8.009], [-2.022, 2.843, 8.035], [0.007, 5.692, 9.922], [-4.049, 11.402, 9.93], [-4.005, 5.72, 9.986], [-6.039, 6.993, 9.952], [-1.983, 7.019, 9.983], [1.975, 7.04, 10.053], [-3.983, 4.547, 12.064], [-0.044, 4.804, 12.197], [-4.028, 10.532, 12.166], [-1.481, 8.085, 12.229], [-6.3, 7.895, 12.29], [-2.091, 2.182, 12.526], [-6.064, 4.805, 13.233], [-2.095, 4.739, 13.272], [2.021, 4.729, 13.311], [-4.022, 8.782, 13.453], [-0.085, 0.727, 13.574], [0.066, 6.315, 13.688], [-4.375, 6.347, 13.724], [-0.05, 3.334, 13.805], [-2.296, 7.077, 14.328], [1.943, 6.456, 15.147], [1.932, 3.211, 15.252], [-2.272, 9.186, 15.318], [-1.23, 5.426, 15.475], [-4.351, 10.506, 15.472], [-3.655, 4.799, 15.478], [-5.933, 5.822, 15.566], [-0.283, 7.822, 15.575], [-1.856, 3.103, 15.572], [0.205, 1.713, 15.708], [-4.149, 7.696, 15.745], [-3.876, 9.203, 17.611], [0.061, 6.204, 17.461], [-1.336, 9.739, 17.437], [2.502, 6.983, 17.438], [-5.951, 7.692, 17.448], [-1.99, 4.781, 17.559], [-2.158, 7.362, 17.401], [1.901, 4.547, 17.415], [-4.197, 6.077, 17.427], [-0.152, 3.307, 17.384], [-7.411, 5.807, 17.454], [-3.314, 2.902, 17.464], [-2.443, 9.147, 19.45], [1.519, 6.287, 19.401], [-5.919, 5.765, 19.372], [-1.911, 2.935, 19.441], [0.351, 1.877, 19.37], [-3.687, 4.712, 19.44], [-4.421, 10.902, 19.483], [-0.414, 8.005, 19.41], [-3.916, 7.332, 19.426], [0.11, 4.459, 19.388], [-5.649, 8.939, 19.395], [-1.663, 6.077, 19.416], [-3.856, 9.196, 21.47], [0.115, 6.294, 21.349], [-1.394, 9.834, 21.418], [2.655, 6.941, 21.319], [-5.821, 7.638, 21.312], [-1.933, 4.786, 21.331], [-2.117, 7.404, 21.394], [1.872, 4.514, 21.408], [-4.123, 6.054, 21.399], [-0.167, 3.249, 21.336], [-7.281, 5.818, 21.408], [-3.356, 2.943, 21.384], [-2.375, 9.124, 23.439], [1.589, 6.261, 23.298], [-5.888, 5.782, 23.383], [-1.863, 2.932, 23.245], [0.413, 1.852, 23.106], [-3.7, 4.658, 23.333], [-4.328, 10.834, 23.414], [-0.301, 7.924, 23.38], [-3.841, 7.265, 23.363], [0.184, 4.39, 23.388], [-5.581, 8.86, 23.356], [-1.594, 5.962, 23.296]]}}], "notes_on_the_results": {"notes": ["the search could add or remove atoms at the chemical potentials given, as if from a reservoir, and the interface energy includes what that gained; had the two crystals been their only source, with pure elements left over or the alloy's proportions shifted, the same cells would give 1.02 J/m², or less if those elements reacted in turn"]}, "run_times": ["structure search with the learned potential PET-MAD (170 atoms): 1,012 s on 16 vCPUs (AMD EPYC).", "r²SCAN relaxation in our DFT code (170 atoms): 229 s on 16 vCPUs (AMD EPYC).", "r²SCAN single point in our DFT code (170 atoms): 612 s on 60 vCPUs (AMD EPYC)."]}